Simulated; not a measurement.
{"molecule": "SbH2(OEt)", "what": "The cross section and rate for the ionisation of ethoxodihydridoantimony by electrons, with its polarisability, in the gas", "formula": "C2H7OSb", "ligands": {"OEt": "ethoxo"}, "about": "Each species is calculated as one molecule in vacuum, in its lowest form found. Molecules are chosen to fill series, and some have never been made.", "series": ["The ions of MH2(OEt), in the gas", "The ions of SbH2X, in the gas", "The ions of SbH₃₋ₙ(OEt)ₙ, in the gas"], "method": {"structure": "The lowest form found of the neutral, a singlet, from starts that the learned potential OrbMol-v2 proposed. It was relaxed in ωB97X-D3(BJ), in PySCF.", "cross_section": "The binary-encounter-Bethe (BEB) model of Kim and Rudd (Phys. Rev. A 50, 3954), a formula with no fitted constant, on the binding and kinetic energies of Hartree–Fock orbitals from PySCF 2.15.1. Those are in def2-TZVP. The level with the largest share (93%) of the orbital that ωB97X-D3(BJ)'s ion lacks is moved to ωB97M-V's vertical ionisation energy, as is any that lies above that, and the others keep Hartree–Fock's energies, which are often too deep. The rates depend strongly on those levels, so they're rougher than the peak. It's the total over all the ions that a collision gives, but leaves out excitation followed by autoionisation. Orbitals of like energies are listed together. Atoms beyond Ne have that basis uncontracted, and SBKJC core potentials, after Huo and Kim (Chem. Phys. Lett. 319, 576). Ionisation from those cores is left out.", "on_G₀W₀'s_levels": "The same sum, on ωB97X-D3(BJ)'s orbitals in that basis, with their binding energies from PySCF's G₀W₀ (density-fitted, by analytic continuation), and with no level moved. Each estimates a band of the photoelectron spectrum, without spin–orbit coupling, though beyond about 20 eV a real band often breaks up into satellites. Levels that DFT puts deeper than 40 eV only keep DFT's energies, and are marked so. A level's make-up is Löwdin's, in the free atoms' orbitals.", "dipole_and_polarisability": "ωB97M-V without its VV10 term, in PySCF, with all electrons in x2c-TZVPPall and diffuse functions. The polarisability is the electronic part alone, from the dipole in small static fields."}, "checks_against_measurements": ["On 13 measured peak cross sections of main-group molecules (etchants, CO2 and halides of Si, Ga, Ge and Sn), BEB on Hartree–Fock's levels is off by a mean of 1.54 Å² (20.6%), and it misses the limits that were set beforehand (20% in values, 50% in their differences, and 85% of those with the right sign). Its mean signed error is -9.8%, and its largest is 3.71 Å². Its differences between related molecules are 38% off, and 10 of the 11 that are clearly not zero have the right sign. On those 13, BEB on G₀W₀'s levels is off by 22.7%, and misses the limits too. On 7 more (alcohols, oxides of nitrogen and C2H2), which are too few to judge, the two are off by 12.5% and 20.6%, or 16.1% and 19.5% with a rough value for SiMe4.", "The rates, and the cross sections away from the peak, aren't checked.", "On 240 measured photoelectron bands up to 20 eV, of 50 small closed-shell molecules with no metal (matched in order), G₀W₀ is off by a mean of 0.24 eV (1.6%) and at most 1.0 eV, which passes the limit of 3% that was set beforehand. On 58 measured first bands of closed shells, many with heavy atoms, G₀W₀ is off by a mean of 0.15 eV (1.3%) and at most 0.5 eV, which passes the limit of 3% that was set beforehand. Radicals' aren't checked.", "On 16 measured polarisabilities (of hydrides, halides, three metallocenes and OsO4), ωB97M-V is off by a mean of 0.31 Å³ (3.6%), which passes the limit of 6% that was set beforehand, as do its trends. It had no case like this one, so this counts as unchecked."], "vertical_ionisation_energy_eV": {"ωB97M-V": 9.78, "PBE0-D3(BJ)": 9.61, "r²SCAN-D4": 9.45, "B2GP-PLYP-D3(BJ)": 9.71, "CCSD(T)": 9.73}, "Hartree–Fock_orbitals_[binding_eV,kinetic_eV,electrons]": [[9.9, 14.4, 2, "moved to the ionisation energy"], [11.6, 44.3, 2], [12.2, 47.9, 2], [12.7, 19.7, 2], [14.3, 31.8, 4], [15.4, 41.2, 2], [16.6, 33.0, 2], [17.5, 29.6, 2], [20.4, 19.2, 2], [22.6, 38.0, 2], [27.2, 38.9, 2], [35.9, 67.8, 2], [305.8, 436.0, 4], [558.9, 794.5, 2]], "BEB_cross_section_Å²": {"10 eV": 0.0457, "12 eV": 0.502, "15 eV": 1.77, "20 eV": 4.4, "30 eV": 8.23, "50 eV": 11.2, "70 eV": 11.8, "100 eV": 11.4, "200 eV": 8.9, "500 eV": 5.18, "1000 eV": 3.12}, "its_peak": {"eV": 72, "Å²": 11.8}, "BEB_rate_coefficient_for_Maxwellian_electrons_m³_per_s": {"kT = 2 eV": {"value": 3e-16, "with_the_methods'_highest_and_lowest_ionisation_energies": [3e-16, 3.5e-16]}, "kT = 3 eV": {"value": 2.4e-15, "with_the_methods'_highest_and_lowest_ionisation_energies": [2.4e-15, 2.7e-15]}, "kT = 5 eV": {"value": 1.6e-14, "with_the_methods'_highest_and_lowest_ionisation_energies": [1.6e-14, 1.7e-14]}, "kT = 10 eV": {"value": 8.3e-14, "with_the_methods'_highest_and_lowest_ionisation_energies": [8.3e-14, 8.5e-14]}}, "on_G₀W₀'s_levels": {"G₀W₀_levels_[binding_eV,kinetic_eV,electrons,make-up]": [[9.9, 15.8, 2, "60% Sb 5p"], [10.3, 51.1, 2, "66% O 2p, 26% H 1s"], [11.1, 51.2, 2, "58% O 2p"], [12.2, 19.1, 2, "54% H 1s, 27% Sb 5p"], [13.5, 28.9, 2, "36% C 2p, 35% H 1s"], [13.5, 32.0, 2, "46% C 2p, 37% H 1s"], [14.1, 40.5, 2, "55% C 2p, 28% O 2p"], [15.5, 34.4, 2, "31% C 2p, 27% O 2p"], [16.1, 28.0, 2, "56% C 2p, 25% H 1s"], [18.7, 20.6, 2, "41% Sb 5s, 27% H 1s"], [20.2, 36.9, 2, "30% C 2s, 29% H 1s"], [24.0, 39.9, 2, "50% C 2s, 25% H 1s"], [30.3, 67.3, 2, "64% O 2s"], [279.9, 435.5, 4, "99% C 1s", "DFT's"], [522.6, 793.9, 2, "100% O 1s", "DFT's"]], "BEB_cross_section_Å²": {"10 eV": 0.0146, "12 eV": 0.637, "15 eV": 2.21, "20 eV": 5.23, "30 eV": 9.44, "50 eV": 12.6, "70 eV": 13.1, "100 eV": 12.6, "200 eV": 9.77, "500 eV": 5.65, "1000 eV": 3.41}, "its_peak": {"eV": 69, "Å²": 13.1}, "BEB_rate_coefficient_for_Maxwellian_electrons_m³_per_s": {"kT = 2 eV": 3.6e-16, "kT = 3 eV": 2.9e-15, "kT = 5 eV": 1.9e-14, "kT = 10 eV": 9.6e-14}, "agreement": "Its first level, at 9.92 eV, is 1% above ωB97M-V's vertical ionisation energy without its spin–orbit shift. Its peak is 11% above that on Hartree–Fock's levels, and its rate at kT = 3 eV is 20% above theirs."}, "in_ωB97M-V": {"dipole_moment_D": 1.02, "mean_polarisability_Å³": 10.9}, "atoms_in_ωB97X-D3(BJ)_Å": "Sb 0.000 0.000 0.000; H 1.068 -1.032 -0.856; H -0.730 0.468 -1.479; C -2.710 -3.267 -0.010; C -1.704 -2.287 -0.582; O -1.306 -1.384 0.438; H -2.267 -3.828 0.816; H -3.033 -3.975 -0.780; H -3.587 -2.736 0.365; H -2.145 -1.733 -1.423; H -0.827 -2.824 -0.972", "run_times": ["ωB97X-D3(BJ) relaxations of a neutral species, with its vibrations, and its single points in four functionals and with spin–orbit coupling, and its ions at that structure, its Hartree–Fock orbitals and its dipole in small fields, in PySCF (11 atoms): 672 s on 4 vCPUs (AMD EPYC).", "ωB97X-D3(BJ) single points of a neutral and its cation, with the neutral's Hartree–Fock orbitals and G0W0 levels, in PySCF (11 atoms): 43 s on 4 vCPUs (AMD EPYC)."]}